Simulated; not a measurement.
{"formula": "KNa2GaO3", "space_group": "Pnma", "property": "dielectric response", "method": {"name": "r²SCAN perturbation theory, at 0 K", "program": "dft", "known_error": "In our tests against measurements, in r²SCAN, electronic permittivities of main-group and closed-shell compounds were typically 4% too high (65 crystals), and static ones under 20 were 4% off (85, mostly measured at room temperature)."}, "notes": ["The indices and the reflectance, at normal incidence, hold well below the gap and above the vibrations, and the polarisability is by Clausius and Mossotti's relation. A single permittivity is a mean over directions, and the single index and the reflectance follow from the mean electronic permittivity. The principal indices are listed lowest first, and the birefringence is their spread.", "Tensors have x along a and y in the plane of a and b, and a Born tensor is that of the atom at its site's listed position, with a row for each direction of the field. An element's sites are numbered in the structure's order.", "The listed frequencies are harmonic, at Γ and transverse, with each degenerate set given once. Stability away from Γ wasn't calculated.", "The remaining notes are on the crystal's structure and ground state.", "The gap in r²SCAN is typically 20 to 30% too narrow, by our tests."], "values": {"static_permittivity": 13.2, "electronic_permittivity": 2.82, "ionic_permittivity": 10.3, "refractive_index": 1.68, "principal_refractive_indices": [1.67, 1.675, 1.693], "birefringence": 0.022, "reflectance_below_the_gap": 0.064, "electronic_polarisability_Å3_per_formula_unit": 9.1, "static_permittivity_tensor": [[8.97, 0, 0], [0, 22.3, 0], [0, 0, 8.27]], "electronic_permittivity_tensor": [[2.79, 0, 0], [0, 2.86, 0], [0, 0, 2.81]], "born_charges_e": [{"site": "K", "mean": 1.12, "tensor": [[1.25, 0, -0.01], [0, 1.1, 0], [-0.02, 0, 1.01]]}, {"site": "Na", "mean": 1.0, "tensor": [[0.97, -0.03, 0.04], [0.04, 0.97, 0.01], [0.01, 0, 1.05]]}, {"site": "Ga", "mean": 2.5, "tensor": [[2.38, 0, -0.01], [0, 2.75, 0], [-0.03, 0, 2.36]]}, {"site": "O1", "mean": -1.98, "tensor": [[-1.97, -0.73, -0.01], [-0.88, -2.66, -0.11], [-0.02, -0.12, -1.32]]}, {"site": "O2", "mean": -1.8, "tensor": [[-1.75, 0, -0.31], [0, -1.5, 0], [-0.18, 0, -2.15]]}, {"site": "O3", "mean": -1.82, "tensor": [[-1.86, 0, 0.36], [0, -1.62, 0], [0.26, 0, -1.99]]}], "infrared_active_frequencies_cm-1": [53, 81, 85, 97, 105, 132, 144, 145, 171, 172, 182, 183, 194, 212, 219, 242, 246, 262, 274, 276, 281, 292, 302, 310, 329, 355, 356, 388, 601, 604, 639, 643, 686, 750, 750], "permittivity_that_each_adds": [5.16, 0.24, 0.27, 0.05, 0.84, 0.09, 0.25, 0.14, 0.01, 0.02, 0.04, 0.06, 0.66, 0.0, 0.06, 0.25, 0.04, 0.0, 0.02, 0.09, 0.01, 0.15, 0.79, 0.31, 0.0, 0.02, 0.27, 0.0, 0.0, 0.15, 0.16, 0.18, 0.0, 0.0, 0.02], "other_optical_frequencies_cm-1": [47, 60, 76, 78, 112, 115, 116, 121, 121, 122, 126, 137, 143, 165, 166, 171, 184, 189, 199, 202, 206, 212, 219, 225, 232, 240, 245, 250, 255, 256, 266, 281, 287, 306, 308, 314, 319, 337, 338, 341, 372, 640, 644, 644, 654, 684], "highest_polar_longitudinal_frequency_cm-1": 761}, "structure": {"cell": {"a": 6.486, "b": 6.131, "c": 10.15}, "sites": [["K", "4c", 0.1592, 0.25, 0.4653], ["Na", "8d", 0.0108, 0.0095, 0.769], ["Ga", "4c", 0.169, 0.25, 0.0103], ["O", "4a", 0, 0, 0], ["O", "4c", 0.2799, 0.25, 0.1753], ["O", "4c", 0.3289, 0.25, 0.8623]], "relaxed_in": "r²SCAN", "starting_structure": "a calculated one from the Materials Project"}, "ground_state": {"method": "r²SCAN", "program": "dft", "energy_above_hull_meV_per_atom": 0, "magnetic_order": "none"}, "notes_on_the_results": {"notes": ["Of the 10.3 that the ions add to the mean permittivity, 5.16 comes from the vibration at 53 cm⁻¹ (kinetic energy 38% Na, 36% O and 26% K) and 0.84 from that at 105 cm⁻¹ (73% K and 16% Ga). The polar vibrations' mean frequency, weighted by what each adds and taken over inverse squares, is 71 cm⁻¹.", "The lowest optical vibration's kinetic energy is 64% K, 21% O and 12% Ga, and the highest one's 98% O.", "The structure's symmetry forbids piezoelectricity."]}, "run_times": {"this_property": ["r²SCAN DFPT Γ-point phonons, permittivity and Born charges with their ground state (28 atoms, 24 k-points, further k-points of its own for the field's response): 2.5 min on 16 vCPUs (Intel Xeon)."]}}